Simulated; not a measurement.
{"material": "P6₃/mmc PtSb(10-10) on Pm-3m SrHg(100)", "family": "joints between two conductors", "design": {"substrate": "SrHg", "film": "PtSb", "fit": 1}, "method": "One abrupt interface between two stoichiometric slabs in vacuum, at 0 K, with the film strained to the substrate. Each crystal was relaxed beforehand in r²SCAN+rVV10 in VASP. The learned potential PET-MAD ranked its faces and endings, and with D3 chose the arrangement, and but for a ferromagnet set the film's thinning and inner displacements and each slab's far face, which DFT holds as they are. r²SCAN+rVV10 in our DFT code (PAW, 480 eV, dipole correction) relaxed up to 6 Å on each side of the interface, and the same atoms of each slab alone, for up to three pairs of endings. The values are those of the pair with the highest work of separation less what its two cuts cost in the potential.", "check_against_measurements": {"summary": "The works were compared with published values for 30 pairs. The 6 pairs of solid elements, whose values rest on estimated surface energies, were 0.27 J/m² off (root mean square), but the 24 of a metal on a carbide, nitride or boride, mostly measured as liquid drops and then raised by 28% (the median by which the solid metals' calculated surface energies exceed their liquids' measured surface tensions), were 1.3 J/m² too high on average, and their differences hardly beat predicting none (1.15 against 1.26 J/m²). The work functions of 41 faces, nearly all of elements, were 0.31 eV off, and 0.11 eV too low on average. Works between other compounds, and the distance, are unchecked. About a fifth of the library was added after this comparison: most of its magnets, ordered alloys and semimetals, every crystal of over 24 atoms, and those with Pr, Nd or a noble gas.", "properties": {"work of separation": {"bar": "missed, with an error in a change of 1.18 J/m², against a bar of 0.45 and 1.44 for predicting no change", "least_change_taken_as_resolved": "1.45 J/m²"}, "contact potential": {"bar": "missed, with an error in a change of 0.41 eV, against a bar of 0.30 and 0.82 for predicting no change", "least_change_taken_as_resolved": "0.45 eV"}}}, "known_limit": "Where a line on other endings gives only their values, their warnings weren't printed. Such an ending may have a field, charge in its bands, next to no gap or rearranged atoms, as about half of those in a test of junctions did.", "warnings": ["Nothing tests whether the two crystals would react, or whether this interface could be grown. Other faces, endings or oxygen contents can give very different values."], "substrate": {"formula": "SrHg", "space_group": "Pm-3m", "lattice_lengths_A": [3.949, 3.949, 3.949], "face": "(100)", "cells_in_the_ending": 1, "outer_planes_before_relaxing": "Sr, Hg at 2.0 Å", "bare_work_function_eV": 3.01}, "film": {"formula": "PtSb", "space_group": "P6_3/mmc", "lattice_lengths_A": [4.16, 4.16, 5.52], "face": "(10-10)", "cells_in_the_ending": 1, "outer_planes_before_relaxing": "Sb, Pt₂ at 1.2 Å, Sb at 2.4 Å", "bare_work_function_eV": 4.67}, "fit": "4 cells of PtSb(10-10) on 6 of SrHg(100), with [0001] along [011], in 93.5 Å² and 100 atoms; the film is strained by +1.2% and +0.7% in the plane and −0.9% along its normal", "values": {"work_of_separation_J_per_m2": 1.57, "shortest_distance_across_A": 2.99, "contact_potential_eV": 1.66}, "standard_errors": {}, "definitions": {"work_of_separation_J_per_m2": "The energy to part the interface into two relaxed slabs, with the film still strained.", "shortest_distance_across_A": "The shortest distance between an atom of the substrate and one of the film.", "contact_potential_eV": "The film's work function less the substrate's, on the bare faces that join."}, "search": ["the learned potential PET-MAD, with D3's dispersion, relaxed 32 placings of 2 pairs of endings, and has a work of separation of 1.85 J/m² for this one", "SrHg ends, before relaxing and in one cell of its face, in Sr, Hg at 2.0 Å", "PtSb ends, before relaxing and in one cell of its face, in Sb, Pt₂ at 1.2 Å, Sb at 2.4 Å"], "other_endings": ["in the same DFT with SrHg ending in Hg, Sr at 2.0 Å, which ranks 0.21 J/m² behind: contact potential +0.78 eV and work of separation 1.34 J/m²"], "bonding": "shortest distance across 2.99 Å (Sb–Sr, the film's atom first); contacts within 1.17 times their covalent radii and 0.7 Å of both atoms' shortest: Sb–Sr 12.8 per nm² at 2.99–3.80 Å, Pt–Sr 12.8 per nm² at 3.24–3.79 Å", "structure": {"cell_A": [[3.949, 3.949, 0.0], [-11.846, 11.846, 0.0], [0.0, 0.0, 38.4]], "symbols": "Hg Sr Hg Sr Hg Sr Hg Sr Hg Sr Hg Sr Hg Sr Hg Sr Hg Sr Hg Sr Hg Sr Hg Sr Hg Sr Hg Sr Hg Sr Hg Sr Hg Sr Hg Sr Sb Pt Pt Sb Sb Pt Pt Sb Sb Pt Pt Sb Sb Pt Pt Sb Sb Pt Pt Sb Sb Pt Pt Sb Sb Pt Pt Sb Sb Pt Pt Sb Sb Pt Pt Sb Sb Pt Pt Sb Sb Pt Pt Sb Sb Pt Pt Sb Sb Pt Pt Sb Sb Pt Pt Sb Sb Pt Pt Sb Sb Pt Pt Sb", "substrate_atoms": 36, "positions_from_the_learned_potential_A": [[-5.92, 9.87, 6.88], [-3.95, 11.84, 8.75], [-5.92, 9.88, 10.7], [-7.9, 7.9, 12.82], [-5.92, 9.87, 14.84], [-7.88, 7.9, 17.2], [-5.92, 13.81, 6.88], [-7.9, 11.84, 8.75], [-9.87, 9.88, 10.7], [-7.86, 11.82, 12.63], [-9.84, 9.87, 14.7], [-8.35, 12.34, 16.35], [-1.97, 5.92, 6.88], [-0.0, 7.9, 8.75], [-1.97, 5.93, 10.7], [-0.04, 7.92, 12.73], [-1.84, 5.74, 14.36], [-3.68, 3.72, 17.18], [-1.97, 9.87, 6.88], [-3.95, 7.9, 8.75], [-5.92, 5.93, 10.7], [-3.97, 7.93, 12.62], [-5.92, 5.97, 14.7], [-3.46, 7.47, 16.33], [-9.87, 13.81, 6.88], [-7.9, 15.79, 8.75], [1.98, 1.98, 10.7], [-7.86, 15.76, 12.72], [1.81, 2.13, 14.36], [-0.25, 0.29, 17.19], [1.97, 5.92, 6.88], [-0.0, 3.95, 8.75], [-1.97, 1.98, 10.7], [0.0, 3.95, 12.47], [-1.97, 1.99, 14.54], [0.01, 3.97, 16.36], [-10.85, 10.87, 31.52], [2.48, 3.47, 30.33], [0.49, 1.48, 30.33], [0.0, 3.96, 29.32], [-0.49, 0.5, 28.02], [0.99, 4.94, 26.88], [-0.98, 2.98, 26.88], [1.49, 2.48, 25.71], [-10.85, 10.87, 24.5], [2.46, 3.48, 23.29], [0.49, 1.51, 23.29], [0.01, 3.96, 22.05], [-0.5, 0.53, 20.88], [-7.86, 13.83, 19.76], [-9.86, 11.83, 19.75], [1.57, 2.42, 18.66], [-1.97, 1.98, 31.52], [-0.48, 6.43, 30.33], [-2.47, 4.44, 30.33], [-2.96, 6.92, 29.32], [-3.45, 3.46, 28.02], [-1.97, 7.91, 26.88], [-3.94, 5.94, 26.88], [-1.47, 5.44, 25.71], [-1.97, 1.99, 24.5], [-0.47, 6.42, 23.29], [-2.44, 4.44, 23.29], [-2.94, 6.91, 22.16], [-3.42, 3.45, 20.88], [1.02, 4.97, 19.58], [-0.99, 2.96, 19.57], [-1.53, 5.52, 18.65], [-4.93, 4.94, 31.52], [-3.45, 9.39, 30.33], [-5.43, 7.4, 30.33], [-5.92, 9.88, 29.32], [-6.41, 6.42, 28.02], [-4.94, 10.87, 26.88], [-6.9, 8.9, 26.88], [-4.44, 8.4, 25.71], [-4.93, 4.95, 24.5], [-3.42, 9.36, 23.37], [-5.4, 7.39, 23.38], [-5.92, 9.88, 22.39], [-6.35, 6.37, 21.0], [-1.96, 7.94, 19.75], [-3.96, 5.94, 19.76], [-4.57, 8.53, 18.9], [-7.89, 7.9, 31.52], [-6.41, 12.36, 30.33], [-8.4, 10.36, 30.33], [-8.88, 12.84, 29.32], [-9.37, 9.39, 28.02], [-7.9, 13.83, 26.88], [-9.86, 11.86, 26.88], [-7.4, 11.36, 25.71], [-7.89, 7.91, 24.5], [-6.44, 12.38, 23.37], [-8.41, 10.41, 23.37], [-8.89, 12.86, 22.16], [-9.42, 9.44, 20.99], [-4.91, 10.89, 20.1], [-6.93, 8.86, 20.09], [-7.26, 11.22, 18.9]], "relaxed_positions_A": [[-5.92, 9.87, 6.88], [-3.95, 11.84, 8.75], [-5.92, 9.88, 10.7], [-7.9, 7.9, 12.83], [-5.92, 9.87, 14.83], [-7.89, 7.91, 17.13], [-5.92, 13.81, 6.88], [-7.9, 11.84, 8.75], [-9.87, 9.88, 10.7], [-7.86, 11.82, 12.61], [-9.86, 9.89, 14.65], [-8.31, 12.29, 16.3], [-1.97, 5.92, 6.88], [-0.0, 7.9, 8.75], [-1.97, 5.93, 10.7], [-0.03, 7.92, 12.72], [-1.84, 5.77, 14.33], [-3.7, 3.74, 17.1], [-1.97, 9.87, 6.88], [-3.95, 7.9, 8.75], [-5.92, 5.93, 10.7], [-3.98, 7.94, 12.61], [-5.91, 5.94, 14.65], [-3.5, 7.49, 16.29], [-9.87, 13.81, 6.88], [-7.9, 15.79, 8.75], [1.98, 1.98, 10.7], [-7.88, 15.77, 12.72], [1.82, 2.11, 14.33], [-0.22, 0.25, 17.1], [1.97, 5.92, 6.88], [-0.0, 3.95, 8.75], [-1.97, 1.98, 10.7], [0.0, 3.95, 12.48], [-1.97, 1.99, 14.53], [0.01, 3.96, 16.31], [-10.85, 10.86, 31.53], [2.48, 3.47, 30.33], [0.49, 1.48, 30.33], [0.01, 3.96, 29.32], [-0.49, 0.5, 28.02], [0.99, 4.94, 26.88], [-0.98, 2.97, 26.89], [1.49, 2.48, 25.72], [-10.85, 10.87, 24.51], [2.47, 3.48, 23.29], [0.49, 1.51, 23.29], [0.01, 3.96, 22.07], [-0.5, 0.53, 20.88], [-7.87, 13.83, 19.75], [-9.86, 11.84, 19.75], [1.56, 2.42, 18.63], [-1.97, 1.98, 31.53], [-0.48, 6.43, 30.33], [-2.47, 4.44, 30.33], [-2.96, 6.92, 29.32], [-3.45, 3.46, 28.02], [-1.97, 7.9, 26.88], [-3.94, 5.94, 26.89], [-1.47, 5.44, 25.72], [-1.97, 1.99, 24.51], [-0.47, 6.42, 23.29], [-2.44, 4.44, 23.29], [-2.93, 6.9, 22.17], [-3.42, 3.45, 20.88], [1.01, 4.96, 19.62], [-0.99, 2.96, 19.61], [-1.53, 5.51, 18.63], [-4.93, 4.94, 31.53], [-3.44, 9.39, 30.33], [-5.43, 7.4, 30.33], [-5.92, 9.88, 29.32], [-6.41, 6.42, 28.02], [-4.93, 10.87, 26.88], [-6.9, 8.9, 26.89], [-4.43, 8.4, 25.72], [-4.93, 4.95, 24.51], [-3.42, 9.36, 23.37], [-5.39, 7.39, 23.36], [-5.92, 9.88, 22.39], [-6.34, 6.36, 20.98], [-1.96, 7.93, 19.75], [-3.95, 5.93, 19.75], [-4.57, 8.54, 18.89], [-7.89, 7.9, 31.53], [-6.41, 12.35, 30.33], [-8.39, 10.36, 30.33], [-8.88, 12.84, 29.32], [-9.37, 9.39, 28.02], [-7.89, 13.83, 26.88], [-9.86, 11.86, 26.89], [-7.4, 11.36, 25.72], [-7.89, 7.91, 24.51], [-6.43, 12.38, 23.37], [-8.41, 10.4, 23.36], [-8.89, 12.86, 22.17], [-9.43, 9.45, 20.98], [-4.9, 10.9, 20.09], [-6.93, 8.86, 20.08], [-7.26, 11.22, 18.89]], "largest_force_eV_per_A": 0.023}, "run_times": ["structure search with the learned potential PET-MAD and D3 (100 atoms): 148 s on 16 vCPUs (AMD EPYC).", "r²SCAN+rVV10 relaxation of a slab in our DFT code, 3 runs (64 to 100 atoms): 68 to 512 s each on 16 vCPUs (AMD EPYC).", "r²SCAN+rVV10 single point of a slab in our DFT code, 3 runs (64 to 100 atoms): 42 to 255 s each on 16 vCPUs (AMD EPYC, Intel Xeon).", "r²SCAN+rVV10 relaxation of a slab in our DFT code, 2 runs (36 atoms): 125 to 193 s each on 16 vCPUs (AMD EPYC, Intel Xeon).", "r²SCAN+rVV10 single point of a slab in our DFT code, 2 runs (36 atoms): 78 to 79 s each on 16 vCPUs (AMD EPYC)."]}